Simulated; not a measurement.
{"material": "amorphous Si₅₄Mg₂₆Ti₂₀ oxide", "nominal_atomic_percent": {"Mg": 9.49, "O": 63.5, "Si": 19.71, "Ti": 7.3}, "how_its_cells_were_made": "The learned potential PET-MAD-S 1.6 cooled 6 melts of about 100 atoms (starting temperature 3600 to 4300 K) at 80 to 94 K/ps, with its pressure corrected to DFT's, to 45% of their starting temperature, and then to 300 K in a few ps. VASP, in r²SCAN+rVV10 without spin, then relaxed each glass's atoms and volume at 0 K. Springs kept the hot anions from pairing. So fast a quench leaves more disorder than a real glass has, and the composition may really crystallise or unmix.", "cell": "Number 3 of 6. One cell's values scatter about the glass's.", "atoms_in_the_cell": {"Mg": 10, "O": 64, "Si": 20, "Ti": 7}, "structure": {"method": "A learned potential's quench, last relaxed in r²SCAN+rVV10 by our DFT code.", "cubic_cell_side_angstrom": 10.747, "positions_angstrom": {"Mg": [[7.91, 2.23, 1.8], [2.49, 5.73, 8.85], [0.98, 1.57, 7.82], [4.75, 2.79, 2.98], [6.53, 10.49, 10.7], [9.41, 7.15, 8.34], [7.76, 4.61, 7.78], [9.12, 5.77, 0.87], [2.24, 1.56, 2.09], [10.19, 5.88, 3.62]], "O": [[2.06, 3.79, 5.22], [2.13, 1.5, 6.36], [7.6, 3.75, 5.95], [1.01, 4.91, 10.12], [6.74, 10.6, 4.48], [3.86, 4.86, 7.63], [5.37, 2.72, 7.69], [7.5, 0.29, 9.05], [2.3, 9.16, 3.24], [7.68, 6.78, 7.49], [6.09, 0.48, 6.99], [3.28, 9.06, 9.02], [9.86, 0.64, 7.68], [9.64, 7.2, 10.33], [0.4, 7.7, 4.22], [10.63, 5.02, 1.8], [1.32, 10.61, 8.57], [7.7, 2.58, 8.42], [9.51, 1.26, 2.52], [4.88, 5.1, 1.32], [8.2, 9.72, 6.49], [3.21, 9.86, 0.91], [0.53, 7.99, 1.65], [4.75, 9.95, 3.0], [6.84, 0.41, 1.81], [0.97, 8.73, 10.03], [0.31, 5.73, 5.58], [0.83, 1.66, 3.97], [1.73, 3.15, 1.26], [3.28, 1.87, 3.81], [5.51, 1.35, 9.79], [3.04, 6.49, 5.15], [6.18, 4.85, 9.08], [2.34, 5.74, 1.43], [7.74, 4.06, 0.68], [4.08, 3.58, 9.88], [10.36, 8.74, 7.45], [2.87, 1.27, 9.86], [6.98, 8.67, 2.66], [5.73, 5.99, 6.05], [1.58, 6.99, 7.67], [10.57, 2.66, 9.1], [4.87, 4.13, 4.52], [2.04, 8.99, 6.22], [1.24, 4.32, 7.72], [10.44, 10.45, 5.33], [4.23, 1.97, 1.3], [8.93, 6.89, 2.53], [8.98, 1.65, 4.81], [4.1, 7.58, 2.03], [7.07, 6.64, 0.84], [3.81, 6.76, 10.24], [6.69, 3.16, 3.09], [9.52, 9.65, 0.59], [8.93, 4.33, 4.03], [6.65, 6.1, 3.44], [5.13, 7.4, 8.18], [10.29, 3.31, 6.17], [9.12, 1.34, 0.22], [0.89, 0.46, 0.85], [9.54, 5.1, 8.57], [6.01, 8.63, 6.11], [5.59, 8.87, 10.39], [10.58, 10.11, 2.97]], "Si": [[7.37, 7.15, 2.43], [10.04, 0.34, 1.24], [4.15, 2.04, 10.47], [1.22, 4.6, 1.06], [0.08, 4.23, 8.93], [0.74, 8.76, 3.05], [3.78, 6.3, 1.11], [6.36, 10.14, 2.98], [4.89, 3.98, 8.52], [6.22, 7.27, 6.99], [0.81, 4.32, 6.13], [6.71, 10.09, 6.02], [8.97, 3.2, 5.2], [2.15, 2.09, 4.91], [6.38, 1.47, 8.29], [10.49, 8.37, 0.27], [9.73, 10.07, 6.72], [3.61, 9.11, 2.28], [4.54, 8.14, 9.49], [10.2, 0.74, 4.04]], "Ti": [[2.08, 10.4, 10.3], [8.96, 1.42, 9.12], [4.12, 5.19, 5.73], [6.38, 5.07, 0.25], [1.55, 7.32, 5.73], [1.63, 8.91, 7.98], [6.8, 4.48, 4.26]]}}, "density": {"method": "The volume that VASP's r²SCAN+rVV10 gave after the learned potential's quench.", "known_error": "It was 4% from the measured density (root mean square) in 45 oxide glasses and dense films.", "g_per_cm3": 2.89}, "thermal_conductivity": {"method": "Calculated by the harmonic theory of Allen and Feldman, in r²SCAN+rVV10 without spin, by our plane-wave PAW DFT code. That relaxed the cell's atoms again at its volume, to 0.003 eV/Å, and found its force constants by perturbation theory, at 500 eV and Γ. They were interpolated to 4×4×4 wavevectors, with the long-ranged forces of the Born charges. A mode's diffusivity sums its couplings to the others by the heat flux, and we gave that sum's delta function a Gaussian's standard deviation of 1.4 meV, which is four spacings of the lower half of the modes. The modes have Bose–Einstein statistics, and the structure is frozen at every temperature. Anharmonicity, the long free paths of sound waves, any electrons' heat and a film's interfaces are left out.", "known_error": "It usually reads low, and it failed its check on films. For about 55 bulk oxide glasses at room temperature, it gave a median 0.8 of the measured value, and 0.65 to 1.1 for eight in ten. About a quarter of those were measured as diffusivities, which we multiplied by our own heat capacities. For 19 oxide and nitride films the median was 0.8 too, but that range was 0.5 to 1.6, and it predicted the changes between one laboratory's films no better than assuming none. In–Zn and In–Ga–Zn oxides read 0.45 to 0.75, and no oxide of Hf or Zr could be checked. Other temperatures are nearly unchecked, and the cold values can be much lower still, as Si₃N₄'s was at 100 K.", "at_300_k_w_per_m_k": 1.01, "along_x_y_and_z_at_300_k_w_per_m_k": [1.0, 0.941, 1.08], "by_temperature_w_per_m_k": {"100 K": 0.474, "150 K": 0.681, "200 K": 0.827, "250 K": 0.931, "300 K": 1.01, "400 K": 1.11, "500 K": 1.17, "600 K": 1.2}}, "dielectric_response": {"method": "Perturbation theory in r²SCAN+rVV10 by our DFT code, on a shifted 2×2×2 mesh, with the ions' part from the harmonic modes at Γ. One soft mode can dominate that part in a cell.", "known_error": "These weren't themselves checked against measurements. In 356 oxide cells both constants were a median 2% above those of a method in VASP, whose static constant erred by about 25% against measured oxides. That one was 1.6 to 1.8 times too high for five of nine films with much La or Zr, and only 0.4 to 0.6 of the four highest measured constants, those of Nb₂O₅, SrTa₂O₆, LaLuO₃ and a bismuth borate.", "electronic_dielectric_constant": 2.9, "static_dielectric_constant": 8.82, "mean_born_charges_e": {"Mg": 2.15, "O": -1.84, "Si": 3.37, "Ti": 4.11}}, "run_times": ["r²SCAN+rVV10 relaxation, perturbation theory with a field and Allen–Feldman sums in our DFT code (101 atoms): 426 s on 16 vCPUs (AMD EPYC)."]}